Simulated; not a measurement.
{"formula": "C6H6BIO2", "space_group": "P-1", "property": "refractive index and optical absorption", "method": {"name": "r²SCAN+rVV10 by independent particles, moved to HSE06's gap, without excitons, local fields, phonons or spin–orbit coupling", "program": "dft", "known_error": "In our tests on three crystals of molecules or rare-gas atoms the refractive index was 6 to 9% too high, partly because their relaxed cells are denser than the measured ones."}, "notes": ["Local fields, which are strong in a molecule or a molecular ion, would lower the index most along its bonds, and can halve the birefringence, though they hardly changed a carbonate's. If p, d or f levels of I form a band edge, spin–orbit coupling mixes them, which can brighten a weak or forbidden transition, though not one that parity forbids, and can shrink the spread between polarisations.", "The onsets rest on HSE06's gap, which is too narrow in such crystals, and leave out excitons, which lower a real edge and so take back much of that error, or reverse it. In our two tests, that gap lay 0.3 and 0.4 eV above the measured edge of absorption.", "Coordinates of k are in the reciprocal axes of the conventional cell.", "The remaining notes are on the crystal's structure and ground state.", "In a crystal of molecules, the gap in r²SCAN+rVV10 was typically 35 to 45% narrower than by G₀W₀ in our tests."], "values": {"refractive_index_at_long_wavelengths": 1.82, "electronic_permittivity": 3.32, "refractive_index_at_589_nm": 1.87, "refractive_index_at_589_nm_by_polarisation": {"at 42° from a": 1.6, "at 40° from c": 1.91, "at 47° from b": 2.07}, "birefringence_at_long_wavelengths": 0.419, "birefringence_at_589_nm": 0.471, "abbe_number": 22, "onset_of_direct_absorption_at_1_per_μm_eV": 4.4, "onset_above_band_gap_eV": 0.13, "onset_of_direct_absorption_at_10_per_μm_eV": 4.53, "direct_absorption_at_589_nm_per_μm": 0, "efficiency_of_an_ideal_solar_cell_0.5_μm_thick_by_direct_absorption_percent": 0.0}, "structure": {"cell": {"a": 4.833, "b": 7.102, "c": 10.878, "alpha": 95.18, "beta": 90.07, "gamma": 95.43}, "sites": [["C", "2i", 0.0209, 0.3984, 0.3124], ["C", "2i", 0.0535, 0.7366, 0.1932], ["C", "2i", 0.1337, 0.4163, 0.8493], ["C", "2i", 0.146, 0.5819, 0.79], ["C", "2i", 0.2115, 0.5549, 0.3503], ["C", "2i", 0.2295, 0.7213, 0.292], ["H", "2i", 0.0613, 0.8663, 0.1474], ["H", "2i", 0.2345, 0.0827, 0.4974], ["H", "2i", 0.2663, 0.4057, 0.9283], ["H", "2i", 0.3493, 0.5437, 0.4276], ["H", "2i", 0.3818, 0.8379, 0.3227], ["H", "2i", 0.3951, 0.8476, 0.6027], ["B", "2i", 0.0175, 0.2224, 0.3896], ["O", "2i", 0.2148, 0.8936, 0.5866], ["O", "2i", 0.2614, 0.1849, 0.4417], ["I", "2i", 0.4119, 0.8132, 0.8736]], "relaxed_in": "r²SCAN+rVV10", "starting_structure": "a measured one from the Crystallography Open Database"}, "ground_state": {"method": "r²SCAN+rVV10", "program": "dft", "energy_above_hull_meV_per_atom": 198, "magnetic_order": "none"}, "notes_on_the_results": {"notes": ["Every transition is moved up by 0.76 eV, which makes the least direct gap 4.27 eV, as in HSE06. That is also its band gap.", "The transition across r²SCAN+rVV10's least direct gap, at the zone-boundary point k = (0.5, 0, 0), is forbidden or nearly so: its Kane energy 2|p|²/m is under 0.01 eV. The first transition at that point whose mean Kane energy is 1 eV or more lies 0.47 eV higher.", "Some polarisation reaches 1 per μm at 4.38 eV, and at 4.59 eV all of them do, a spread of 0.21 eV. The first polarisation lies at 49° from a and the last at 45° from a, 89° apart.", "Up to 11 eV, the mean ε₂, smoothed by 0.1 eV, has peaks of 2.3 at 4.8 eV, 5.0 at 5.5 eV, 3.1 at 6.4 eV and 2.8 at 10.0 eV.", "The remaining notes are on the crystal's structure and ground state.", "Its volume ends 7% smaller than in the measured structure from which it began. The calculation leaves out thermal and zero-point expansion."]}, "run_times": {"this_property": ["HSE06 single point with band energies (32 atoms, 18 k-points, bands at 6 k-points): 27 s on 16 vCPUs (Intel Xeon).", "r²SCAN+rVV10 single point with independent-particle optics (32 atoms, 48 k-points, 12-point k-mesh for the optics, 147 bands, k·p interpolation between the k-points): 18 s on 16 vCPUs (AMD EPYC).", "r²SCAN+rVV10 single point with independent-particle optics (32 atoms, 48 k-points, 1 k-point for the optics, 52 empty bands): 12 s on 16 vCPUs (AMD EPYC).", "Together these used 15 vCPU-minutes."]}}